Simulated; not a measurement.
{"formula": "LaY2Sn7", "space_group": "Cmmm", "property": "Mössbauer parameters", "of": {"nucleus": "119Sn"}, "method": {"name": "r²SCAN", "program": "dft", "known_error": "In our tests its isomer shifts missed 27 measured ones by 0.12 mm/s on average, and its splittings were typically a quarter off, and too large for tin(II)."}, "notes": ["The parameters are for atoms at rest. Velocities are for the γ ray of 23.87 keV. The splitting has the sign of eQVzz, for the excited level's tabulated quadrupole moment Q of −132 mb (Stone, IAEA, INDC(NDS)-0833, 2021). A site's number counts its element's sites in the structure's order.", "The isomer shift is against CaSnO₃ or SnO₂, from the density at the nucleus by a straight line that is fitted to the measured shifts of 27 sites. How well it ranks similar crystals hasn't been tested.", "Spin–orbit coupling is left out, which can move the gradients at and beside Sn. In our tests it moved some heavy elements' by next to nothing, and Bi's in Bi₂Se₃ by over half.", "Where the asymmetry is near 1, the signs and Vzz's axis say little."], "structure": {"cell": {"a": 4.441, "b": 26.867, "c": 4.51}, "sites": [["La", "2a", 0, 0, 0], ["Y", "4j", 0, 0.3104, 0.5], ["Sn", "2c", 0.5, 0, 0.5], ["Sn", "4i", 0, 0.2127, 0], ["Sn", "4i", 0, 0.4007, 0], ["Sn", "4j", 0, 0.0985, 0.5]], "relaxed_in": "r²SCAN", "starting_structure": "a calculated one from the Open Quantum Materials Database"}, "values": {"sites": {"Sn1": {"isomer_shift_mm_per_s": 2.57, "quadrupole_splitting_mm_per_s": -2.28, "Vzz_1e21_V_per_m2": 27.5, "asymmetry": 0.06, "Vzz_axis": "along b"}, "Sn2": {"isomer_shift_mm_per_s": 2.17, "quadrupole_splitting_mm_per_s": 1.56, "Vzz_1e21_V_per_m2": 16.4, "asymmetry": 0.98}, "Sn3": {"isomer_shift_mm_per_s": 2.3, "quadrupole_splitting_mm_per_s": 0.89, "Vzz_1e21_V_per_m2": -10.7, "asymmetry": 0.01, "Vzz_axis": "along b"}, "Sn4": {"isomer_shift_mm_per_s": 2.28, "quadrupole_splitting_mm_per_s": 0.83, "Vzz_1e21_V_per_m2": -9.91, "asymmetry": 0.28, "Vzz_axis": "along b"}}, "mean_isomer_shift_mm_per_s": 2.29}, "ground_state": {"method": "r²SCAN", "program": "dft", "energy_above_hull_meV_per_atom": 33, "magnetic_order": "none"}, "notes_on_the_results": {"notes": ["At Sn2 the asymmetry is so near 1 that the quadrupole splitting and Vzz have no sign.", "By Löwdin's projections, Sn1's valence shell holds 1.48 s and 2.38 p electrons, of which the p orbital along the axis of Vzz holds 0.61 electrons, and the two across it 0.88 each on average; Sn2's valence shell holds 1.44 s and 2.80 p electrons, of which the p orbital along the axis of Vzz holds 0.80 electrons, and the two across it 1.00 each on average; Sn3's valence shell holds 1.48 s and 2.59 p electrons, of which the p orbital along the axis of Vzz holds 0.96 electrons, and the two across it 0.81 each on average. These counts move charge from anions to cations, so they compare only between sites with like neighbours, and to about 0.03 electron. In our tests such counts followed large changes of a gradient, but not always those of about 10%. In a few test crystals an s electron was worth about +3.6 mm/s of shift, and a p electron −0.4."]}, "run_times": {"this_property": ["r²SCAN single point with electric field gradients, 2 runs (10 atoms): 18 s (720 k-points) and 28 s (1,440 k-points) on 16 vCPUs (AMD EPYC).", "r²SCAN single point (10 atoms, 432 k-points): 14 s on 16 vCPUs (AMD EPYC).", "Together these used 16 vCPU-minutes."]}}